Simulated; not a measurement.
{"material": "amorphous Be₀.₆Ta₀.₄O₁.₆ on 4H-SiC", "family": "amorphous insulators on GaN and silicon carbide", "design": {"channel": "4H-SiC", "host": "Be", "guest": "Ta", "share": 0.4, "nitrogen": 0}, "what": "band alignment of amorphous Be₀.₆Ta₀.₄O₁.₆ on 4H-SiC(0001)", "method": "The line-up is the mean of 10 stacks in r²SCAN, and the insulator's edges are the median of 6 vibrating cells in dielectric-dependent PBE0. All were quenched with the learned potential PET-MAD. The channel's edges are HSE06's, with spin–orbit coupling. The code is our DFT code, but for the channel's lattice and spin–orbit shift and the permittivity, which are VASP's. The interfaces are abrupt, with no interlayer. A stack has a gap if r²SCAN gives it over 0.3 eV at its one k-point. The others are averaged in, and the barriers are unsound if they are the majority. The optical permittivity is from r²SCAN in VASP.", "check_against_measurements": {"summary": "Barriers for holes were compared with 18 photoemission values from three groups, mostly of simple oxides on GaN. A change of insulator within one group's values was 0.63 eV off, against 1.03 eV for predicting no change, but among the metal oxides alone it was hardly better than predicting no change. Barriers for electrons failed the same check (1.6 eV off, no better than no change), and oxynitrides, the interface's own dipole and the other properties are unchecked.", "properties": {"barrier for holes": {"bar": "missed, with an error in a change of 0.63 eV, where 0.5 was allowed and predicting no change gives 1.03", "least_change_taken_as_resolved": "0.65 eV"}}, "failed": {"barrier for electrons": "an error in a change of 1.63 eV, against a bar of 0.50 and 1.60 for predicting no change"}}, "known_limit": "Against 12 measured cases on GaN and SiC, ten of this method's conduction edges were within about 0.8 eV, as often high as low. MgO's was about 3 eV too low, and that of an oxide of Al and Ti 1.5 eV too high. So a change in the barrier for electrons between insulators was no better than predicting none.", "caveats": ["By our own rule, a cell is partly crystallised if its cations' strongest Bragg peak is over half a perfect crystal's. Glassy ones have 0.15 to 0.4 of it, and some lie between.", "The hybrid's gaps of these glasses can miss those of real films by about 2 eV either way. Silica's is 9.9 eV against a measured 8.9 (Afanas'ev and Stesmans, 2000), and MgO's barriers on GaN are 2.3 eV for holes and 0.1 for electrons, against a measured 1.2 and 2.8 (Supardan and colleagues, 2019)."], "percent_of_stacks_with_a_gap": 100.0, "channel_gap_ev": 3.137, "values": {"electron_barrier_ev": 0.397, "hole_barrier_ev": 2.689, "insulator_gap_ev": 6.222, "density_g_cm3": 5.377, "optical_permittivity": 3.354}, "standard_errors_of_sampling": {"electron_barrier_ev": 0.093, "hole_barrier_ev": 0.086, "insulator_gap_ev": 0.047, "density_g_cm3": 0.073, "optical_permittivity": 0.037}, "partly_crystallised_but_counted_with_the_rest": {"stacks": "0 of 10", "cells_of_the_glass": "0 of 6"}, "definitions": "The barrier for holes is the channel's valence edge less the insulator's, and that for electrons is the insulator's conduction edge less the channel's. By our own rule, the glass's valence edge passes over one filled level for every 20 anions, which in oxides usually puts it 0.2 to 0.7 eV under the highest, and with nitrogen can put it further. Its conduction edge passes over up to as many empty levels that are spread over fewer than ten atoms.", "run_times": ["r²SCAN and HSE06 on the channel's crystal in our DFT code (8 atoms): 8 s on 16 vCPUs (Intel Xeon).", "melt, quench and vibrations of the glass with PET-MAD, 6 runs (117 atoms): 2,863 to 4,003 s each on 4 vCPUs (AMD EPYC).", "r²SCAN relaxation of the glass in our DFT code, 6 runs (117 atoms): 340 to 501 s each on 16 vCPUs (AMD EPYC, Intel Xeon).", "levels of the glass in our DFT code, once with HSE06 and twice with dielectric-dependent PBE0, 6 runs (117 atoms): 192 to 860 s each on 16 vCPUs (AMD EPYC, Intel Xeon).", "melt and quench of the insulator on the channel with PET-MAD, 10 runs (284 atoms): 579 to 1,883 s each on 16 vCPUs (AMD EPYC, Intel Xeon).", "r²SCAN relaxation of the stack in our DFT code, 10 runs (380 atoms): 166 to 688 s each on 16 vCPUs (Intel Xeon)."]}